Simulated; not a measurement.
{"formula": "GaRhO3", "space_group": "Cmc2_1", "property": "band gap under pressure", "method": {"name": "r²SCAN+rVV10, from cells of slightly less and more volume with the shape and atoms relaxed, at 0 K", "program": "dft", "known_error": "In our tests of r²SCAN on nine mostly stiff crystals without moments, the gap's dE/d ln V was on average 1.0 eV from the measured one and its dE/dP 7 meV per GPa, though a soft crystal's error per GPa can be many times that."}, "notes": ["Its molecules, chains or layers are only weakly bound to one another, so the modulus, and any slope per GPa, is rough.", "The remaining notes are on the crystal's structure and ground state.", "In our tests on compounds of Rh, Ir, Pd, Pt or Au with oxygen or a halogen, the gap in r²SCAN+rVV10 was typically 30 to 50% narrower than HSE06's, which may itself be too wide."], "caution": "Some of these results are doubtful; see the notes after them.", "values": {"gap_slope_with_pressure_meV_per_GPa": 10.8, "gap_slope_with_log_volume_eV": -0.99, "least_direct_gap_slope_with_log_volume_eV": -0.97, "hydrostatic_bulk_modulus_GPa": 91.1}, "structure": {"cell": {"a": 3.181, "b": 13.672, "c": 4.912}, "sites": [["Ga", "4a", 0, 0.0873, 0], ["Rh", "4a", 0, 0.329, 0.0544], ["O", "4a", 0, 0.1065, 0.3645], ["O", "4a", 0, 0.2139, 0.7937], ["O", "4a", 0, 0.4407, 0.3268]], "relaxed_in": "r²SCAN+rVV10", "starting_structure": "a calculated one from the Alexandria database"}, "ground_state": {"method": "r²SCAN+rVV10", "program": "dft", "energy_above_hull_meV_per_atom": 97, "band_gap_eV": 1.71, "magnetic_order": "none"}, "notes_on_the_results": {"notes": ["With 2% less and more volume (steps of 0.02 in ln V), and the shape and atoms relaxed, the pressure changes by +2.03 and −1.62 GPa, which is a bulk modulus of 91.1 GPa. Each 1% of volume changes a by −0.03%, b by 0.84% and c by 0.19%.", "The r²SCAN+rVV10 gap changes by +21 meV when squeezed and by −19 meV when stretched, so dE/d ln V is −0.99 eV and dE/dP is 10.8 meV per GPa.", "The gap stays direct, so the least direct gap has nearly the same slope.", "A slope of under 1 eV in the volume is within the method's error, so even its sign is unsure.", "The remaining notes are on the crystal's structure and ground state.", "The crystal lies 97 meV per atom above another structure of this formula, one from our own calculations in space group P6_3/mmc."]}, "run_times": {"this_property": ["r²SCAN+rVV10 relaxation in a fixed cell, 6 runs (10 atoms, 360 k-points): from 6 s (1 step) to 25 s (5 steps) on 16 vCPUs, summing to 81 s.", "r²SCAN+rVV10 single point with band energies, 3 runs (10 atoms, 135 k-points, bands at 65 k-points): 14 to 21 s each on 4 vCPUs (Intel Xeon), summing to 55 s.", "Together these used 25 vCPU-minutes."]}}